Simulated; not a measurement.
{"formula": "MgCdTe2", "space_group": "I-42d", "property": "point defect", "of": {"defect": "F on Te's site"}, "method": {"name": "r²SCAN+rVV10 supercell at one k-point, searched from several starting structures in PBEsol, corrected for its size, and set against HSE06's band edges", "program": "VASP 6.6.1, with our DFT code for the band edges and the permittivity, and pydefect 0.10.1 for the correction", "known_error": "Twenty donors' levels were 0.15 eV from measured ones on average, but the seven deeper than 0.1 eV were 0.4 off and the worst 1.4; formation energies were 0.5 eV off for Schottky and Frenkel pairs, nearly all in halides, and a like calculation of neutral oxygen vacancies was 0.8 eV off."}, "notes": ["Charges from +1 to −3 were calculated, in a supercell of 48 atoms whose images lie 12.1 Å apart. There, at one mean-value k-point, away from Γ, VASP relaxed 20 defect structures with PBEsol, and then, with r²SCAN+rVV10, the best at each charge that the defect held. A relaxation stops, often at its first step in the second functional, once it is predicted to gain under 4 meV more in the first or 8 meV in the second, and that gain is counted. One that runs out of steps may have up to 50 meV left. The size correction (after Kumagai and Oba) uses a static permittivity of 8.6 to 8.7 by axis.", "F₂ is taken as no richer than at 1000 K and 1 bar, and all else is at 0 K.", "The remaining notes are on the crystal's structure and ground state.", "The gap in r²SCAN+rVV10 is typically 20 to 30% too narrow, by our tests.", "With spin–orbit coupling a gap in r²SCAN+rVV10 is usually too narrow, so it needn't be nearer the real one than the gap without."], "caution": "Some of these results are doubtful; see the notes after them.", "structure": {"cell": {"a": 6.471, "c": 12.977}, "sites": [["Mg", "4a", 0, 0, 0], ["Cd", "4b", 0, 0, 0.5], ["Te", "8d", 0.2441, 0.25, 0.125]], "relaxed_in": "r²SCAN+rVV10", "starting_structure": "a calculated one from the Materials Project"}, "values": {"host_band_gap_eV": 2.45, "stable_charges": [1, -1], "transition_levels": [{"charges": "+1/-1", "above_valence_band_eV": 1.53, "below_conduction_band_eV": 0.92}], "formation_energy_with_fermi_level_at_valence_band_top_eV": {"+1": 0.43, "-1": 3.5, "-2": 6.49, "-3": 9.25}, "formation_energy_with_fermi_level_in_mid_gap_eV": 1.66, "growth_for_these_energies": {"favours_the_defect": "most", "chemical_potentials_from_elements_at_0_K_eV": {"F": -5.3, "Te": -1.03}, "in_equilibrium_with": ["elemental Cd", "solid MgF₂ from the Materials Project"]}}, "ground_state": {"method": "r²SCAN+rVV10", "program": "our DFT code", "energy_above_hull_meV_per_atom": 3, "magnetic_order": "none"}, "notes_on_the_results": {"notes": ["Aligned by the mean electrostatic potential, HSE06's valence-band top lies 0.25 eV below r²SCAN+rVV10's, and its conduction-band bottom 0.09 eV above r²SCAN+rVV10's, whose gap is 2.11 eV with the supercell's settings. These values leave out spin–orbit coupling, which narrows the ground state's gap by 0.26 eV. Unless it is said below, a deep level stays put while those edges move, so its depth changes by that edge's shift.", "The level (+1/−1) takes more than one electron at once (negative U), and there the charge 0 lies 0.18 eV higher with its electron self-trapped (and its self-interaction taken out).", "At a charge of +1, it has 2 Mg at 1.92 Å, where Te had 2 Mg at 2.78 Å and 2 Cd at 2.83 Å (of which 2 Cd are now 4.29 to 4.38 Å away), and lies 1.1 Å off the site, and 2 Cd atoms have moved 0.7 to 0.8 Å away from the defect's site. At a charge of −1, it has 2 Mg at 1.90 Å, where Te had 2 Mg at 2.78 Å and 2 Cd at 2.83 Å (of which 2 Cd are now 3.43 to 3.51 Å away), and lies 1.5 Å off the site, and 2 Cd atoms have moved 0.8 to 1.0 Å towards the defect's site.", "These energies put the crystal 3 meV per atom above its competing phases of other formulas, which is within the functional's error, so it is taken as level with them, which narrows the chemical potentials' range or fixes them.", "The following capture's numbers are only for information, and aren't settled, since one of its two states is never stable. At a charge of 0 the defect can capture a hole from the valence-band top, which frees 1.72 eV. The atoms then move, by 12.3 amu^½ Å in mass-weighted distance, and give 0.86 eV to phonons, so the emission peaks at 0.85 eV. Of that relaxation, 0.10 eV is the correction for the cell's size, mostly for the ions' polarisation beyond it. The motion and its forces are only those within the cell. By the forces that set off that motion, the phonons' mean energy is 14 meV, and so the Huang–Rhys factor is 60. That makes the band 0.26 eV wide at half its height in the cold, and 0.50 eV at 300 K. The two states' parabolas cross 0.21 eV up, which is the classical barrier to capture without light. Any error in HSE06's gap passes into these energies. This capture is at the level (+1/0), 1.72 eV above the valence-band top and 0.73 eV below the conduction-band bottom. That isn't among the levels above, since the state at a charge of 0 misses being stable by 0.18 eV where it comes nearest. In that state the electron traps itself. 43% of its orbital is on one Cd, with 34% in all on three Te nearby. The Cd's 3 bonds to Te, of 2.77 Å, lengthen by 0.18 Å. The Cd moves 1.08 Å relative to those neighbours.", "With the Fermi level at the valence-band top, the formation energy is 2.15 eV at a charge of 0. By these runs that charge is never stable.", "The size correction reaches 2.0 eV, so the energy at a charge of −3 is less sure. Only the nearest neighbours are listed, so longer bonds may be left out. HSE06 often makes so wide a gap too narrow, by a few tenths of an eV or, in the widest, by over 2 eV, so levels may lie further from one edge or both than is given, and one just inside the true gap may be missed. The edges' error also passes into the formation energies of charged states, and of those with a shallow or localised carrier."]}, "run_times": {"this_property": ["Our DFT code, r²SCAN single point, 2 runs (8 atoms): 8 s (32 k-points) and 11 s (147 k-points) on 4 vCPUs (AMD EPYC).", "Our DFT code, r²SCAN single point with band energies, 3 runs (8 atoms): from 6 s (32 k-points, bands at 3 k-points) to 11 s (32 k-points, bands at 39 k-points) on 4 vCPUs (AMD EPYC), summing to 27 s.", "Our DFT code, HSE06 single point (8 atoms, 32 k-points): 25 s on 16 vCPUs (AMD EPYC).", "Our DFT code, r²SCAN DFPT Γ-point phonons, permittivity and Born charges with their ground state (8 atoms, 75 k-points, further k-points of its own for the field's response): 50 s on 16 vCPUs (AMD EPYC).", "pydefect, finite-size charge corrections, 25 runs: 2 to 3 s each on 4 vCPUs, summing to 51 s.", "Its runs, timed or not, include those on the perfect crystal, and any on an element, but not those behind its hull of competing phases."]}}